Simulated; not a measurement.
{"formula": "Sr2RuO5", "space_group": "Pnma", "property": "electronic permittivity and Born charges", "method": {"name": "HSE06 perturbation theory, with the ions held, on the structure from r²SCAN, in its magnetic order and averaged over that order's domains", "program": "dft", "known_error": "In our tests of HSE06 on 15 magnetic insulators, beside four in which it gave no value or didn't finish, the electronic permittivity was typically 6% from the measured one, and no crystal's mean error was much over 10%, except in two compounds of Eu, whose values were 20 and 51% too high, but no tested crystal had a moment on a 4d or 5d metal."}, "notes": ["The indices and the reflectance, at normal incidence, hold well below the gap and above the vibrations, and the polarisability is by Clausius and Mossotti's relation. A single permittivity is a mean over directions, and the single index and the reflectance follow from the mean electronic permittivity. The principal indices are listed lowest first, and the birefringence is their spread.", "Tensors have x along a and y in the plane of a and b, and a Born tensor is that of the atom at its site's listed position, with a row for each direction of the field. An element's sites are numbered in the structure's order.", "The remaining notes are on the crystal's structure and ground state.", "r²SCAN can choose the wrong magnetic order, or give one to a crystal that really has none."], "caution": "Some of these results are doubtful; see the notes after them.", "values": {"electronic_permittivity": 5.28, "refractive_index": 2.3, "principal_refractive_indices": [2.275, 2.276, 2.339], "birefringence": 0.064, "reflectance_below_the_gap": 0.155, "electronic_polarisability_Å3_per_formula_unit": 14.9, "electronic_permittivity_tensor": [[5.18, 0, 0], [0, 5.47, 0], [0, 0, 5.18]], "born_charges_e": [{"site": "Sr1", "mean": 2.9, "tensor": [[2.17, 0, 0], [0, 3.02, 0], [0.4, 0, 3.5]]}, {"site": "Sr2", "mean": 2.59, "tensor": [[2.95, 0, -0.36], [0, 2.48, 0], [-0.5, 0, 2.34]]}, {"site": "Ru", "mean": 6.41, "tensor": [[5.87, 0, -0.24], [0, 8.13, 0], [-0.43, 0, 5.23]]}, {"site": "O1", "mean": -2.67, "tensor": [[-2.85, 1.49, -0.88], [1.95, -3.61, 0.83], [-0.99, 0.69, -1.56]]}, {"site": "O2", "mean": -2.39, "tensor": [[-1.8, 0, -1.03], [0, -1.94, 0], [-0.48, 0, -3.44]]}, {"site": "O3", "mean": -2.03, "tensor": [[-1.61, 0, -0.83], [0, -1.64, 0], [-0.51, 0, -2.83]]}, {"site": "O4", "mean": -2.4, "tensor": [[-2.36, -1.0, 0.53], [-1.14, -3.22, 0.55], [0.43, 0.4, -1.62]]}]}, "structure": {"cell": {"a": 7.058, "b": 5.542, "c": 10.857}, "sites": [["Sr", "4c", 0.0351, 0.25, 0.2062], ["Sr", "4c", 0.3136, 0.25, 0.9167], ["Ru", "4c", 0.3091, 0.25, 0.5638], ["O", "4a", 0, 0, 0], ["O", "4c", 0.2266, 0.25, 0.3971], ["O", "4c", 0.4657, 0.25, 0.6987], ["O", "8d", 0.1504, 0.0056, 0.6144]], "relaxed_in": "r²SCAN", "starting_structure": "a calculated one from the Alexandria database"}, "ground_state": {"method": "r²SCAN", "program": "dft", "energy_above_hull_meV_per_atom": 14, "magnetic_order": "antiferromagnetic"}, "notes_on_the_results": {"notes": ["Where the gap without exact exchange is narrow or closed, as it is here, HSE06's electronic permittivity can be far off.", "The structure's stability wasn't tested in HSE06. In PBEsol+U a vibration at Γ is imaginary, at 132i cm⁻¹.", "The remaining notes are on the crystal's structure and ground state.", "In its magnetic order, a distortion shifts atoms by up to 0.01 Å, which is averaged out in the structure that is given.", "Without a U, the gap in r²SCAN of a compound with moments on an open d shell can be several times too narrow.", "The ground state leaves out spin–orbit coupling, which is strong on Ru, and can change or remove the moments, and with them the order and any gap."]}, "run_times": {"this_property": ["HSE06 single point (64 atoms, 12 k-points, spin-polarised): 3.5 min on 16 vCPUs (AMD EPYC).", "HSE06 DFPT permittivity and Born charges with their ground state (64 atoms, 12 k-points, further k-points of its own for the field's response, spin-polarised): 74 min on 32 vCPUs (Intel Xeon).", "Together these used 40 vCPU-hours."]}}